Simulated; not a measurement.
{"formula": "Ag2AlSn", "space_group": "P4/mmm", "property": "Mössbauer parameters", "of": {"nucleus": "119Sn"}, "method": {"name": "r²SCAN", "program": "dft", "known_error": "In our tests its isomer shifts missed 27 measured ones by 0.12 mm/s on average, and its splittings were typically a quarter off, and too large for tin(II)."}, "notes": ["The parameters are for atoms at rest. Velocities are for the γ ray of 23.87 keV. The splitting has the sign of eQVzz, for the excited level's tabulated quadrupole moment Q of −132 mb (Stone, IAEA, INDC(NDS)-0833, 2021).", "The isomer shift is against CaSnO₃ or SnO₂, from the density at the nucleus by a straight line that is fitted to the measured shifts of 27 sites. How well it ranks similar crystals hasn't been tested.", "Spin–orbit coupling is left out, which can move the gradients at and beside Sn. In our tests it moved some heavy elements' by next to nothing, and Bi's in Bi₂Se₃ by over half.", "The remaining notes are on the crystal's structure and ground state.", "r²SCAN puts grey tin, the reference for Sn, about 0.1 eV per atom too far below white tin, the metal (against the real difference in Mehl et al., arXiv:2010.07168). So a metal's formation energy can be about 0.1 eV too high for each Sn atom, as our fit to measured intermetallics also finds, with a wide scatter. That changes its energy above the hull only where elemental Sn is a competing phase."], "structure": {"cell": {"a": 3.002, "c": 8.542}, "sites": [["Ag", "2g", 0, 0, 0.208], ["Al", "1c", 0.5, 0.5, 0], ["Sn", "1d", 0.5, 0.5, 0.5]], "relaxed_in": "r²SCAN", "starting_structure": "a calculated one from the Alexandria database"}, "values": {"sites": {"Sn": {"isomer_shift_mm_per_s": 2.69, "quadrupole_splitting_mm_per_s": -0.78, "Vzz_1e21_V_per_m2": 9.38, "asymmetry": 0, "Vzz_axis": "along c"}}}, "ground_state": {"method": "r²SCAN", "program": "dft", "energy_above_hull_meV_per_atom": 128, "magnetic_order": "none"}, "notes_on_the_results": {"notes": ["By Löwdin's projections, Sn's valence shell holds 1.62 s and 2.73 p electrons, of which the p orbital along the axis of Vzz holds 0.97 electrons, and the two across it 0.88 each on average. These counts move charge from anions to cations, so they compare only between sites with like neighbours, and to about 0.03 electron. In our tests an imbalance of under 0.2 electron followed the gradient poorly. In a few test crystals an s electron was worth about +3.6 mm/s of shift, and a p electron −0.4."]}, "run_times": {"this_property": ["r²SCAN single point with electric field gradients (4 atoms, 12,996 k-points): 14 s on 16 vCPUs (AMD EPYC).", "r²SCAN single point with electric field gradients (4 atoms, 5,054 k-points): 21 s on 4 vCPUs (Intel Xeon).", "r²SCAN single point (4 atoms, 2,704 k-points): 19 s on 4 vCPUs (Intel Xeon).", "Together these used 6.4 vCPU-minutes."]}}